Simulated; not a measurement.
{"material": "amorphous La₀.₅Ta₀.₅O₁.₇₁N₀.₁₉ on InGaAs₂", "family": "amorphous insulators on silicon, germanium and other cubic channels", "design": {"channel": "InGaAs2", "host": "Ta", "guest": "La", "share": 0.5, "nitrogen": 0.1}, "what": "one periodic stack of amorphous La₀.₅Ta₀.₅O₁.₇₁N₀.₁₉ and InGaAs₂(001), with two interfaces", "formula": "Ga24In24La23Ta23As40N10O89", "method": "A stack is periodic, with two abrupt interfaces on InGaAs₂(001), and has no native oxide, interlayer, hydrogen or fixed charge. Both of the channel's faces end in Ga and In. The insulator has just enough extra anions to take the electrons of the faces' cut bonds. The channel is an unstrained, ordered cell of eight atoms, and not a random alloy. The insulator was melted and quenched between the faces by the learned potential PET-MAD, with every mass set to 25 u, under restraints that keep the channel whole, its back bonds free of anions, the anions apart and the film unpolarised. Then r²SCAN relaxed it for up to about eight steps at one k-point, with the channel's inner planes held, and lined up the two sides by the potentials at their atoms. The insulator's edges are medians over 6 cells of the glass alone, which PET-MAD quenched and r²SCAN relaxed. They are from PBE0 with 1/ε∞ of exact exchange, in one snapshot of PET-MAD's zero-point and 300 K vibrations. The channel's edges are HSE06's at r²SCAN's lattice, with the valence edge raised as spin–orbit coupling raises r²SCAN's. The code is our DFT code, but for the channel's lattice and spin–orbit shift and the glass's ε∞, which are VASP's.", "check_against_measurements": {"summary": "This method failed its check, against internal photoemission from one group on 12 channels and photoemission from seven groups on silicon. Between channels, a change in the insulator's conduction edge over the channel's valence edge was 0.68 eV off (root mean square), where 0.5 was allowed and predicting no change gives 0.70. A change of insulator was 0.69 eV off for electrons, against 0.64, and 0.87 for holes, against 0.92. Without silica, both were about twice as far off as predicting no change. Against internal photoemission, the conduction edges of insulators other than silica lay 0.5 eV too low on silicon, on average, and 0.5 eV too high on germanium. Barriers for holes were 0.7 eV too high on average, and Al₂O₃'s and HfO₂'s on silicon 0.9 to 2.3 eV too high. Nine of the alloy channels weren't compared, SiGe among them. The channel's gap, which the barrier for electrons subtracts, is unchecked, as are the density, the permittivity and the bonds.", "properties": {}}, "caveats": ["The potential feels no long-range field, and it sets where the ions near the interface end up, and so the interface's dipole. Melting eight pairs again in r²SCAN moved their mean barriers by up to 0.7 eV, and the standard errors leave that out.", "A stack has a gap if r²SCAN gives it over 0.3 eV at its one k-point. The others are averaged in, and the mean is unsound if they are the majority.", "By our own rule, a cell is partly crystallised if its cations' strongest Bragg peak is over half a perfect crystal's. Glassy ones have 0.15 to 0.4 of it, and some lie between.", "The hybrid's gaps of these glasses can miss those of real films by about 2 eV either way. Silica's is 9.9 eV against a measured 8.9 (Afanas'ev and Stesmans, 2000)."], "this_stack": {"electron_barrier_ev": 3.175, "hole_barrier_ev": 1.233, "r2scan_gap_at_one_k_point_ev": 1.485}, "mean_of_all_stacks": {"electron_barrier_ev": 2.532, "hole_barrier_ev": 1.879, "percent_with_a_gap": 100.0}, "partly_crystallised": false, "strongest_bragg_peak_of_the_cations": 0.232, "mean_atom_of_the_channel_faces": {"bonds_to_insulator_anions": 1.938, "bonds_to_insulator_cations": 0.0, "bonds_along_the_face": 0.0, "share_with_under_four_bonds": 0.125}, "largest_force_left_ev_angstrom": 0.263, "quench_ps": 13.8, "structure_from_learned_potential": {"lattice_angstrom": [[11.782, 0.0, 0.0], [0.0, 11.782, 0.0], [0.0, 0.0, 33.78]], "sites_fractional": [["Ga", 0.9907, 0.034, 0.4352], ["In", 0.2241, 0.2318, 0.437], ["Ga", 0.01, 0.489, 0.4308], ["In", 0.2768, 0.7802, 0.4389], ["Ga", 0.4981, 0.975, 0.4422], ["In", 0.7714, 0.2947, 0.426], ["Ga", 0.5106, 0.5304, 0.4311], ["In", 0.751, 0.7323, 0.4414], ["As", 0.1203, 0.3659, 0.388], ["As", 0.3858, 0.1171, 0.3994], ["As", 0.1113, 0.8864, 0.3983], ["As", 0.3759, 0.6359, 0.391], ["As", 0.606, 0.3872, 0.3907], ["As", 0.8757, 0.1347, 0.3871], ["As", 0.6191, 0.8637, 0.3959], ["As", 0.8876, 0.6215, 0.3926], ["Ga", 0.0008, 0.2496, 0.3454], ["In", 0.2496, 0.0007, 0.3506], ["Ga", 0.0, 0.7534, 0.3507], ["In", 0.2502, 0.5004, 0.3475], ["Ga", 0.4927, 0.244, 0.3502], ["In", 0.7427, 0.993, 0.3489], ["Ga", 0.5026, 0.751, 0.3485], ["In", 0.7536, 0.5053, 0.3471], ["As", 0.1151, 0.125, 0.3052], ["As", 0.385, 0.375, 0.3052], ["As", 0.1151, 0.625, 0.3052], ["As", 0.385, 0.875, 0.3052], ["As", 0.6151, 0.125, 0.3052], ["As", 0.885, 0.375, 0.3052], ["As", 0.6151, 0.625, 0.3052], ["As", 0.885, 0.875, 0.3052], ["Ga", 0.0, 0.0, 0.2616], ["In", 0.25, 0.25, 0.2616], ["Ga", 0.0, 0.5, 0.2616], ["In", 0.25, 0.75, 0.2616], ["Ga", 0.5, 0.0, 0.2616], ["In", 0.75, 0.25, 0.2616], ["Ga", 0.5, 0.5, 0.2616], ["In", 0.75, 0.75, 0.2616], ["As", 0.1151, 0.375, 0.218], ["As", 0.385, 0.125, 0.218], ["As", 0.1151, 0.875, 0.218], ["As", 0.385, 0.625, 0.218], ["As", 0.6151, 0.375, 0.218], ["As", 0.885, 0.125, 0.218], ["As", 0.6151, 0.875, 0.218], ["As", 0.885, 0.625, 0.218], ["Ga", 0.0, 0.25, 0.1744], ["In", 0.25, 0.0, 0.1744], ["Ga", 0.0, 0.75, 0.1744], ["In", 0.25, 0.5, 0.1744], ["Ga", 0.5, 0.25, 0.1744], ["In", 0.75, 0.0, 0.1744], ["Ga", 0.5, 0.75, 0.1744], ["In", 0.75, 0.5, 0.1744], ["As", 0.1151, 0.125, 0.1308], ["As", 0.385, 0.375, 0.1308], ["As", 0.1151, 0.625, 0.1308], ["As", 0.385, 0.875, 0.1308], ["As", 0.6151, 0.125, 0.1308], ["As", 0.885, 0.375, 0.1308], ["As", 0.6151, 0.625, 0.1308], ["As", 0.885, 0.875, 0.1308], ["Ga", 0.9993, 0.9941, 0.0865], ["In", 0.2482, 0.2564, 0.0857], ["Ga", 0.0029, 0.4995, 0.0843], ["In", 0.2528, 0.7453, 0.0871], ["Ga", 0.4979, 0.0014, 0.0895], ["In", 0.7628, 0.2378, 0.0905], ["Ga", 0.4981, 0.5029, 0.0884], ["In", 0.7581, 0.743, 0.0859], ["As", 0.1224, 0.3837, 0.0368], ["As", 0.3841, 0.1226, 0.0443], ["As", 0.119, 0.8699, 0.0424], ["As", 0.3757, 0.6108, 0.0401], ["As", 0.6262, 0.3716, 0.0538], ["As", 0.8819, 0.1165, 0.0412], ["As", 0.6196, 0.8821, 0.0473], ["As", 0.8865, 0.6171, 0.0365], ["Ga", 0.0129, 0.2347, 0.0006], ["In", 0.2143, 0.0383, 0.0041], ["Ga", 0.0258, 0.7329, 0.9967], ["In", 0.2378, 0.5137, 0.9814], ["Ga", 0.5158, 0.2509, 0.0105], ["In", 0.702, 0.0413, 0.0009], ["Ga", 0.4641, 0.7817, 0.0176], ["In", 0.7616, 0.4547, 0.0017], ["O", 0.948, 0.6368, 0.6374], ["O", 0.6555, 0.8946, 0.6885], ["N", 0.1036, 0.5534, 0.4682], ["O", 0.9596, 0.8243, 0.9569], ["O", 0.088, 0.0819, 0.6125], ["O", 0.5252, 0.352, 0.7817], ["O", 0.7173, 0.7777, 0.9409], ["O", 0.463, 0.533, 0.5562], ["O", 0.5926, 0.7978, 0.8709], ["O", 0.8922, 0.9775, 0.4751], ["O", 0.3549, 0.7746, 0.8978], ["Ta", 0.3311, 0.8377, 0.5296], ["Ta", 0.0239, 0.1843, 0.7885], ["O", 0.1828, 0.7848, 0.4926], ["O", 0.4329, 0.9233, 0.6484], ["Ta", 0.8604, 0.7608, 0.6189], ["O", 0.398, 0.9163, 0.8166], ["La", 0.0788, 0.0897, 0.9045], ["O", 0.6268, 0.5614, 0.7483], ["Ta", 0.5507, 0.0008, 0.6709], ["N", 0.1307, 0.8995, 0.8715], ["O", 0.5258, 0.5726, 0.9109], ["O", 0.8328, 0.4891, 0.5882], ["O", 0.4463, 0.3688, 0.9847], ["O", 0.4676, 0.4713, 0.481], ["Ta", 0.9266, 0.4059, 0.9215], ["O", 0.0815, 0.3831, 0.9174], ["La", 0.5302, 0.115, 0.5662], ["Ta", 0.1818, 0.6174, 0.5091], ["O", 0.4402, 0.6398, 0.6778], ["O", 0.1356, 0.908, 0.6614], ["O", 0.7847, 0.2235, 0.4835], ["La", 0.7074, 0.1835, 0.9066], ["La", 0.596, 0.8078, 0.8041], ["O", 0.7577, 0.681, 0.821], ["O", 0.8988, 0.5606, 0.913], ["O", 0.6679, 0.9692, 0.7791], ["O", 0.1929, 0.915, 0.5491], ["O", 0.0087, 0.0716, 0.8301], ["O", 0.9348, 0.5417, 0.8062], ["Ta", 0.3575, 0.3065, 0.6388], ["La", 0.9984, 0.8507, 0.5281], ["N", 0.8619, 0.3277, 0.8792], ["O", 0.9965, 0.6714, 0.7474], ["O", 0.1623, 0.4539, 0.7366], ["O", 0.6976, 0.9931, 0.9404], ["O", 0.8085, 0.319, 0.6399], ["O", 0.4756, 0.7904, 0.7464], ["O", 0.2442, 0.4007, 0.6198], ["O", 0.9921, 0.3669, 0.5295], ["Ta", 0.003, 0.984, 0.6425], ["O", 0.968, 0.1013, 0.7452], ["Ta", 0.5293, 0.6288, 0.5146], ["La", 0.8849, 0.5656, 0.5262], ["O", 0.9133, 0.8454, 0.6688], ["N", 0.7162, 0.0313, 0.5469], ["N", 0.1024, 0.1342, 0.9712], ["La", 0.5168, 0.8901, 0.9231], ["O", 0.9296, 0.9164, 0.5976], ["O", 0.6192, 0.0884, 0.6305], ["La", 0.6506, 0.6824, 0.6935], ["O", 0.4019, 0.1473, 0.7896], ["Ta", 0.6009, 0.4859, 0.7942], ["Ta", 0.2956, 0.8694, 0.8589], ["Ta", 0.3696, 0.4003, 0.5196], ["O", 0.249, 0.4898, 0.5396], ["O", 0.3123, 0.7427, 0.5741], ["Ta", 0.5049, 0.429, 0.9367], ["Ta", 0.8815, 0.7091, 0.7869], ["La", 0.0507, 0.696, 0.8964], ["N", 0.8902, 0.291, 0.7792], ["O", 0.6181, 0.0405, 0.47], ["O", 0.7704, 0.5216, 0.6759], ["O", 0.3104, 0.383, 0.8364], ["O", 0.2908, 0.3025, 0.487], ["La", 0.3397, 0.9759, 0.7565], ["La", 0.348, 0.5885, 0.6151], ["Ta", 0.8954, 0.3932, 0.822], ["Ta", 0.9534, 0.2548, 0.4972], ["O", 0.4102, 0.8652, 0.9789], ["O", 0.3845, 0.8974, 0.4697], ["La", 0.6064, 0.1493, 0.7784], ["O", 0.8729, 0.805, 0.8825], ["O", 0.2683, 0.7294, 0.8295], ["Ta", 0.7593, 0.0607, 0.4968], ["La", 0.8122, 0.1526, 0.5962], ["O", 0.5953, 0.6403, 0.4585], ["La", 0.8106, 0.9582, 0.7308], ["O", 0.4429, 0.3019, 0.5527], ["O", 0.889, 0.0355, 0.9114], ["O", 0.1587, 0.5405, 0.8649], ["O", 0.1576, 0.9282, 0.7858], ["Ta", 0.3799, 0.6708, 0.7299], ["O", 0.2002, 0.5787, 0.6644], ["La", 0.1527, 0.6071, 0.7873], ["Ta", 0.8346, 0.8843, 0.9274], ["O", 0.0634, 0.6586, 0.543], ["Ta", 0.1666, 0.429, 0.6819], ["O", 0.3343, 0.4803, 0.9305], ["O", 0.6672, 0.4386, 0.9498], ["O", 0.9038, 0.877, 0.7908], ["O", 0.0247, 0.7381, 0.8245], ["La", 0.6329, 0.4316, 0.586], ["O", 0.3626, 0.5483, 0.7655], ["O", 0.9171, 0.1403, 0.5331], ["O", 0.0627, 0.1661, 0.4634], ["O", 0.7241, 0.1419, 0.7242], ["N", 0.0116, 0.402, 0.6694], ["O", 0.1697, 0.2014, 0.7703], ["O", 0.217, 0.2221, 0.8831], ["O", 0.8972, 0.0845, 0.665], ["Ta", 0.879, 0.4685, 0.6419], ["La", 0.8664, 0.2509, 0.7057], ["Ta", 0.1713, 0.3712, 0.8655], ["O", 0.4023, 0.9665, 0.5531], ["O", 0.8676, 0.7345, 0.5649], ["O", 0.351, 0.6686, 0.4969], ["O", 0.4851, 0.067, 0.7161], ["N", 0.0576, 0.3314, 0.8293], ["O", 0.3749, 0.1586, 0.6174], ["O", 0.7138, 0.7275, 0.6293], ["O", 0.729, 0.4344, 0.822], ["O", 0.6706, 0.5681, 0.5313], ["La", 0.3661, 0.5905, 0.868], ["O", 0.7779, 0.7506, 0.7458], ["La", 0.2698, 0.984, 0.6096], ["O", 0.5153, 0.3123, 0.9009], ["Ta", 0.0461, 0.9073, 0.821], ["O", 0.119, 0.6437, 0.9644], ["La", 0.0801, 0.7265, 0.6895], ["O", 0.604, 0.1338, 0.8556], ["O", 0.5325, 0.5889, 0.8279], ["La", 0.4062, 0.1757, 0.8587], ["O", 0.6133, 0.1769, 0.9764], ["O", 0.89, 0.3349, 0.9718], ["O", 0.477, 0.4098, 0.633], ["O", 0.3604, 0.0001, 0.8896], ["La", 0.7045, 0.6444, 0.8889], ["O", 0.8643, 0.7282, 0.4863], ["N", 0.2935, 0.3115, 0.6902], ["O", 0.6741, 0.2591, 0.5692], ["N", 0.2379, 0.7359, 0.7334], ["O", 0.5124, 0.7733, 0.5318], ["La", 0.3237, 0.332, 0.7634], ["O", 0.9074, 0.3814, 0.455]]}, "structure_after_r2scan": {"lattice_angstrom": [[11.782, 0.0, 0.0], [0.0, 11.782, 0.0], [0.0, 0.0, 33.78]], "sites_fractional": [["Ga", 0.9931, 0.0334, 0.4356], ["In", 0.2277, 0.2322, 0.4368], ["Ga", 0.0134, 0.4901, 0.4298], ["In", 0.2823, 0.7829, 0.4395], ["Ga", 0.5065, 0.9763, 0.444], ["In", 0.7706, 0.293, 0.4261], ["Ga", 0.5135, 0.5311, 0.4314], ["In", 0.7541, 0.7333, 0.4431], ["As", 0.1221, 0.3642, 0.3873], ["As", 0.3901, 0.1177, 0.3994], ["As", 0.1132, 0.8859, 0.3985], ["As", 0.3786, 0.6374, 0.3913], ["As", 0.6068, 0.3868, 0.3903], ["As", 0.8772, 0.1347, 0.3871], ["As", 0.6212, 0.8622, 0.3964], ["As", 0.8895, 0.6244, 0.3928], ["Ga", 0.0014, 0.2496, 0.3455], ["In", 0.2511, 0.0021, 0.3514], ["Ga", 0.0016, 0.7547, 0.3508], ["In", 0.2518, 0.5019, 0.3483], ["Ga", 0.493, 0.2443, 0.3503], ["In", 0.743, 0.9931, 0.3497], ["Ga", 0.504, 0.7516, 0.3488], ["In", 0.7548, 0.5066, 0.3478], ["As", 0.1151, 0.125, 0.3052], ["As", 0.385, 0.375, 0.3052], ["As", 0.1151, 0.625, 0.3052], ["As", 0.385, 0.875, 0.3052], ["As", 0.6151, 0.125, 0.3052], ["As", 0.885, 0.375, 0.3052], ["As", 0.6151, 0.625, 0.3052], ["As", 0.885, 0.875, 0.3052], ["Ga", 0.0, 0.0, 0.2616], ["In", 0.25, 0.25, 0.2616], ["Ga", 0.0, 0.5, 0.2616], ["In", 0.25, 0.75, 0.2616], ["Ga", 0.5, 0.0, 0.2616], ["In", 0.75, 0.25, 0.2616], ["Ga", 0.5, 0.5, 0.2616], ["In", 0.75, 0.75, 0.2616], ["As", 0.1151, 0.375, 0.218], ["As", 0.385, 0.125, 0.218], ["As", 0.1151, 0.875, 0.218], ["As", 0.385, 0.625, 0.218], ["As", 0.6151, 0.375, 0.218], ["As", 0.885, 0.125, 0.218], ["As", 0.6151, 0.875, 0.218], ["As", 0.885, 0.625, 0.218], ["Ga", 0.0, 0.25, 0.1744], ["In", 0.25, 0.0, 0.1744], ["Ga", 0.0, 0.75, 0.1744], ["In", 0.25, 0.5, 0.1744], ["Ga", 0.5, 0.25, 0.1744], ["In", 0.75, 0.0, 0.1744], ["Ga", 0.5, 0.75, 0.1744], ["In", 0.75, 0.5, 0.1744], ["As", 0.1151, 0.125, 0.1308], ["As", 0.385, 0.375, 0.1308], ["As", 0.1151, 0.625, 0.1308], ["As", 0.385, 0.875, 0.1308], ["As", 0.6151, 0.125, 0.1308], ["As", 0.885, 0.375, 0.1308], ["As", 0.6151, 0.625, 0.1308], ["As", 0.885, 0.875, 0.1308], ["Ga", 0.9993, 0.993, 0.0858], ["In", 0.2488, 0.2553, 0.0859], ["Ga", 0.9989, 0.4981, 0.0841], ["In", 0.2493, 0.7467, 0.0873], ["Ga", 0.4996, 0.0023, 0.0892], ["In", 0.7646, 0.2378, 0.0893], ["Ga", 0.4976, 0.5045, 0.0883], ["In", 0.7561, 0.7441, 0.085], ["As", 0.12, 0.3792, 0.0368], ["As", 0.3863, 0.1239, 0.046], ["As", 0.1166, 0.8687, 0.043], ["As", 0.3739, 0.6135, 0.0401], ["As", 0.6277, 0.3766, 0.055], ["As", 0.8832, 0.114, 0.0392], ["As", 0.6192, 0.8854, 0.0448], ["As", 0.8814, 0.6139, 0.0374], ["Ga", 0.0486, 0.2031, 0.0048], ["In", 0.2496, 0.0037, 0.0009], ["Ga", 0.0174, 0.7323, 0.9985], ["In", 0.229, 0.5168, 0.9839], ["Ga", 0.5141, 0.2573, 0.0129], ["In", 0.6994, 0.0474, 0.9972], ["Ga", 0.4514, 0.7921, 0.0196], ["In", 0.7544, 0.4566, 0.9997], ["O", 0.9441, 0.6373, 0.6407], ["O", 0.657, 0.8967, 0.6894], ["N", 0.1147, 0.5522, 0.4649], ["O", 0.9437, 0.8214, 0.9604], ["O", 0.1043, 0.0791, 0.6135], ["O", 0.5067, 0.3418, 0.7728], ["O", 0.702, 0.7773, 0.9414], ["O", 0.4649, 0.5306, 0.5557], ["O", 0.5782, 0.7926, 0.8705], ["O", 0.8985, 0.9724, 0.4752], ["O", 0.3414, 0.7673, 0.9006], ["Ta", 0.3356, 0.8362, 0.5306], ["Ta", 0.0019, 0.1803, 0.7897], ["O", 0.1877, 0.7852, 0.4921], ["O", 0.4565, 0.9544, 0.6474], ["Ta", 0.866, 0.7659, 0.6206], ["O", 0.3899, 0.8945, 0.8167], ["La", 0.0723, 0.0783, 0.9063], ["O", 0.5813, 0.5965, 0.7505], ["Ta", 0.5714, 0.024, 0.6763], ["N", 0.123, 0.8938, 0.8721], ["O", 0.5035, 0.5846, 0.9173], ["O", 0.8303, 0.4919, 0.5908], ["O", 0.4417, 0.3781, 0.9895], ["O", 0.4736, 0.4709, 0.4808], ["Ta", 0.9027, 0.4047, 0.9182], ["O", 0.0515, 0.3522, 0.9141], ["La", 0.5359, 0.1098, 0.5705], ["Ta", 0.1878, 0.615, 0.5071], ["O", 0.4356, 0.6355, 0.6788], ["O", 0.1445, 0.9106, 0.6654], ["O", 0.7867, 0.227, 0.4833], ["La", 0.684, 0.1938, 0.9047], ["La", 0.5934, 0.802, 0.8024], ["O", 0.7522, 0.6812, 0.8246], ["O", 0.8891, 0.5625, 0.9142], ["O", 0.6614, 0.9667, 0.7802], ["O", 0.1982, 0.9093, 0.5505], ["O", 0.9963, 0.0634, 0.8306], ["O", 0.9171, 0.5346, 0.8014], ["Ta", 0.347, 0.3033, 0.6371], ["La", 0.0045, 0.8493, 0.5289], ["N", 0.819, 0.3442, 0.875], ["O", 0.9952, 0.6765, 0.7485], ["O", 0.1618, 0.4569, 0.7343], ["O", 0.6807, 0.9942, 0.9384], ["O", 0.794, 0.3252, 0.6408], ["O", 0.4668, 0.7949, 0.7446], ["O", 0.2342, 0.3985, 0.6182], ["O", 0.9916, 0.3674, 0.5289], ["Ta", 0.0141, 0.9878, 0.6438], ["O", 0.947, 0.0957, 0.7456], ["Ta", 0.535, 0.6267, 0.515], ["La", 0.886, 0.5653, 0.5292], ["O", 0.9191, 0.851, 0.6702], ["N", 0.7239, 0.0264, 0.5478], ["N", 0.1304, 0.1099, 0.973], ["La", 0.5088, 0.8779, 0.9224], ["O", 0.9426, 0.9173, 0.599], ["O", 0.6354, 0.1051, 0.632], ["La", 0.6442, 0.6913, 0.6917], ["O", 0.386, 0.1387, 0.7924], ["Ta", 0.5557, 0.4873, 0.7886], ["Ta", 0.2875, 0.8601, 0.86], ["Ta", 0.3756, 0.3993, 0.5195], ["O", 0.2528, 0.4888, 0.5383], ["O", 0.3236, 0.7446, 0.5764], ["Ta", 0.4904, 0.436, 0.9398], ["Ta", 0.8727, 0.701, 0.7881], ["La", 0.0408, 0.694, 0.8965], ["N", 0.8577, 0.2741, 0.7787], ["O", 0.6299, 0.0417, 0.469], ["O", 0.7606, 0.5268, 0.6791], ["O", 0.2845, 0.3778, 0.8343], ["O", 0.2973, 0.3038, 0.4856], ["La", 0.3348, 0.9565, 0.7561], ["La", 0.3441, 0.5828, 0.6153], ["Ta", 0.8583, 0.3903, 0.8176], ["Ta", 0.9553, 0.2581, 0.4952], ["O", 0.3825, 0.883, 0.9842], ["O", 0.39, 0.8995, 0.4697], ["La", 0.5912, 0.1457, 0.7768], ["O", 0.8663, 0.8113, 0.8839], ["O", 0.2507, 0.7152, 0.8336], ["Ta", 0.7694, 0.0614, 0.4986], ["La", 0.8189, 0.1576, 0.5962], ["O", 0.5993, 0.6401, 0.4583], ["La", 0.8092, 0.9491, 0.7326], ["O", 0.4467, 0.2997, 0.5527], ["O", 0.8841, 0.0352, 0.919], ["O", 0.1366, 0.5274, 0.8689], ["O", 0.1483, 0.919, 0.7859], ["Ta", 0.3861, 0.6601, 0.7324], ["O", 0.1897, 0.576, 0.6615], ["La", 0.1417, 0.5979, 0.788], ["Ta", 0.8232, 0.8831, 0.9292], ["O", 0.0702, 0.6545, 0.5413], ["Ta", 0.1568, 0.4265, 0.6797], ["O", 0.3189, 0.4765, 0.9338], ["O", 0.6529, 0.4539, 0.9497], ["O", 0.8941, 0.8698, 0.7927], ["O", 0.0135, 0.7298, 0.8262], ["La", 0.6321, 0.4251, 0.5869], ["O", 0.3744, 0.5363, 0.7707], ["O", 0.9176, 0.1399, 0.53], ["O", 0.0663, 0.1671, 0.4623], ["O", 0.6976, 0.1202, 0.714], ["N", 0.999, 0.398, 0.6716], ["O", 0.1438, 0.1994, 0.769], ["O", 0.1958, 0.2123, 0.8792], ["O", 0.9075, 0.094, 0.6626], ["Ta", 0.8703, 0.4727, 0.6452], ["La", 0.8481, 0.2443, 0.7051], ["Ta", 0.1431, 0.3608, 0.8627], ["O", 0.4082, 0.9647, 0.5524], ["O", 0.8799, 0.7352, 0.5668], ["O", 0.3563, 0.6701, 0.4971], ["O", 0.475, 0.0678, 0.7197], ["N", 0.0262, 0.3284, 0.8267], ["O", 0.3692, 0.1582, 0.615], ["O", 0.7177, 0.7376, 0.6289], ["O", 0.702, 0.4378, 0.805], ["O", 0.6752, 0.5655, 0.532], ["La", 0.3492, 0.5787, 0.8702], ["O", 0.768, 0.7431, 0.7472], ["La", 0.2817, 0.9763, 0.6121], ["O", 0.4995, 0.3195, 0.9034], ["Ta", 0.0369, 0.9012, 0.8215], ["O", 0.1117, 0.6445, 0.9669], ["La", 0.0833, 0.7268, 0.6914], ["O", 0.5871, 0.1426, 0.8535], ["O", 0.5236, 0.5627, 0.8357], ["La", 0.3887, 0.1762, 0.8589], ["O", 0.6085, 0.1856, 0.9773], ["O", 0.8583, 0.3426, 0.9673], ["O", 0.4677, 0.4066, 0.633], ["O", 0.3557, 0.9918, 0.889], ["La", 0.6873, 0.6366, 0.8903], ["O", 0.8679, 0.7248, 0.4872], ["N", 0.2801, 0.3061, 0.6882], ["O", 0.6792, 0.2583, 0.5668], ["N", 0.242, 0.7199, 0.7359], ["O", 0.5206, 0.7714, 0.5314], ["La", 0.3057, 0.3162, 0.7612], ["O", 0.9101, 0.3812, 0.4531]]}, "definitions": "The barrier for holes is the channel's valence edge less the insulator's, and that for electrons is the insulator's conduction edge less the channel's. By our own rule, the glass's valence edge passes over one filled level for every 20 anions, which in oxides usually puts it 0.2 to 0.7 eV under the highest, and with nitrogen can put it further. Its conduction edge passes over up to as many empty levels that are spread over fewer than ten atoms.", "run_times": ["r²SCAN and HSE06 on the channel's crystal in our DFT code (8 atoms): 279 s on 16 vCPUs (AMD EPYC).", "melt, quench and vibrations of the glass with PET-MAD, 6 runs (93 atoms): 976 to 1,586 s each on 4 vCPUs (Intel Xeon).", "r²SCAN relaxation of the glass in our DFT code, 6 runs (93 atoms): 315 to 918 s each on 16 vCPUs (Intel Xeon).", "levels of the glass in our DFT code, once with HSE06 and twice with dielectric-dependent PBE0, 6 runs (93 atoms): 209 to 682 s each on 16 vCPUs (AMD EPYC, Intel Xeon).", "melt and quench of the insulator on the channel with PET-MAD, 10 runs (233 atoms): 762 to 1,002 s each on 16 vCPUs (AMD EPYC, Intel Xeon).", "r²SCAN relaxation of the stack in our DFT code, 10 runs (233 atoms): 373 to 874 s each on 16 vCPUs (Intel Xeon)."]}